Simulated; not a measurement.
{"formula": "BiSbTe3", "space_group": "P2/m", "property": "a dopant's or impurity's charge states, levels and formation energy", "of": {"defect": "Er on Bi's site"}, "series": ["Guests on Bi's site in BiSbTe3 (P2/m)", "Er on Bi's site in different crystals"], "results": {"r²SCAN+rVV10": {"method": {"name": "r²SCAN+rVV10 supercell at one k-point, searched from several starting structures in PBEsol, corrected for its size, and set against HSE06's band edges, with the energies of the states that are stable or nearly so from a larger supercell of 100 atoms at four k-points, with the 4f electrons of Er held in the core, as many as Er³⁺ has", "program": "VASP 6.6.1 for the supercells and the alignment of the band edges, and our DFT code for the host's permittivities, gap in HSE06 and competing phases, with our own scripts for the search, the relaxations and the size correction", "known_error": "As it's run here, against 16 measured levels of s and p elements on a site (12 in Si or Ge), this method was 0.09 eV off on average, or 7% of the gap (34% at worst), where guessing mid-gap is 31% off. That passed our mark. It gave no value for 2 more. For impurities of all sorts it missed our pass mark in Ge, since it lacked over a fifth of the levels and it often mistook the change from one guest to another: 29 levels were 24% of the gap off on average, and mostly too high. The tests of the method as it's run here weren't blind: the calculation, and our rules for which values count, were refined after results on those cases had been seen, though nothing was fitted to them. Any level at which the 4f shell of Er gains or loses an electron is missing, and so is any charge that needs one. Formation energies were checked only for 8 interstitial 3d metals in Si, and were 0.43 eV (16%) from measured ones on average, and mostly too low.", "formation_energies": "They are VASP's, all raised by 0.02 eV, which is our DFT code's difference from it on single points at a charge of 0, each with its own elements. That is because VASP's PAW files here are lighter."}, "values": {"host_band_gap_in_HSE06_eV": 0.6, "stable_charges": [0], "transition_levels": [], "formation_energy_with_fermi_level_at_valence_band_top_eV": {"0": -3.19}, "formation_energy_with_fermi_level_in_mid_gap_eV": -3.19, "growth_for_these_energies": {"chemical_potentials_from_elements_at_0_K_eV": {"Er": 0.0, "Bi": 0.0}}}, "bader_charges": {"method": "Bader's partition of r²SCAN+rVV10's density in our DFT code, on VASP's structures and spins, in units of e. They are usually much smaller than formal charges.", "by_the_cell's_charge": {"0": {"guest": 1.75, "atom_that_it_replaces": 0.77, "nearest_neighbours": [{"element": "Te", "count": 6, "mean_charge": -0.67, "in_the_perfect_crystal": -0.5}]}}}, "second_code": {"method": "Our DFT code repeated the stable states in r²SCAN+rVV10 as single points on VASP's structures and spins, with its own PAW files and its own energies of the elements. It then searched each for a lower electronic state, with the spin free and the atoms held. The structures, the band edges, any change in a larger supercell and any hydrogen-like estimate are taken from the first calculation, so those aren't checked.", "formation_energy_from_the_elements_in_mid_gap": {"VASP_eV": -3.21, "dft_eV": -3.19, "difference_as_percent": 0.6}, "search_by_charge": {"0": "It found no state more than 0.05 eV lower."}}}, "HSE06": {"method": {"name": "HSE06 supercell at one k-point, with the atoms relaxed from where r²SCAN+rVV10 left them after a search in PBEsol, and corrected for its size, with r²SCAN+rVV10's changes of energy in a larger supercell of 100 atoms at four k-points, with the 4f electrons of Er held in the core, as many as Er³⁺ has", "program": "Our DFT code, after the semilocal runs in VASP 6.6.1, with our own scripts for the search, the relaxations and the size correction", "known_error": "As it's run here, against 18 measured levels of s and p elements on a site (13 in Si or Ge), this method was 0.08 eV off on average, or 9% of the gap (36% at worst), and mostly too high, where guessing mid-gap is 32% off. That passed our mark. For impurities of all sorts it missed our pass mark in Ge, since it lacked over a fifth of the levels and it often mistook the change from one guest to another: 30 levels were 24% of the gap off on average, and mostly too high. The tests of the method as it's run here weren't blind: the calculation, and our rules for which values count, were refined after results on those cases had been seen, though nothing was fitted to them. Any level at which the 4f shell of Er gains or loses an electron is missing, and so is any charge that needs one."}, "values": {"host_band_gap_eV": 0.63, "stable_charges": [0], "transition_levels": []}}, "DD-RSH-CAM": {"method": {"name": "DD-RSH-CAM supercell at one k-point, with the atoms relaxed from where r²SCAN+rVV10 left them after a search in PBEsol, and corrected for its size, with r²SCAN+rVV10's changes of energy in a larger supercell of 100 atoms at four k-points, with the 4f electrons of Er held in the core, as many as Er³⁺ has", "program": "Our DFT code, after the semilocal runs in VASP 6.6.1, with our own scripts for the search, the relaxations and the size correction", "known_error": "As it's run here, against 16 measured levels of s and p elements on a site (13 in Si or Ge), this method was 0.10 eV off on average, or 10% of the gap (42% at worst), and mostly too high, where guessing mid-gap is 31% off. That passed our mark. It gave no value for 2 more. For impurities of all sorts it missed our pass mark in Ge, since it lacked over a fifth of the levels and it often mistook the change from one guest to another: 30 levels were 23% of the gap off on average, and mostly too high. The tests of the method as it's run here weren't blind: the calculation, and our rules for which values count, were refined after results on those cases had been seen, though nothing was fitted to them. Any level at which the 4f shell of Er gains or loses an electron is missing, and so is any charge that needs one."}, "values": {"host_band_gap_eV": 0.47, "stable_charges": [0], "transition_levels": []}}}, "agreement": "The functionals r²SCAN+rVV10, HSE06 and DD-RSH-CAM agree that this defect stays neutral, with no donor or acceptor level. These results aren't independent: the hybrids start from r²SCAN+rVV10's structures and spins, or from each other's, and try no other charge, and r²SCAN+rVV10 takes HSE06's band edges.", "formation_energy_from_the_elements_in_mid_gap": {"about": "The guest comes from its element at 0 K, and any atom that it replaces returns to its own, so no compound limits their chemical potentials. The Fermi level is in the middle of HSE06's gap, and each method has its own lowest charge there. The elements have r²SCAN's structures and magnetic orders in each method, but for weak moments and moves worth under 0.05 eV, and any change that r²SCAN found in a larger supercell is added in each. Unless it's noted otherwise, the r²SCAN and rev-vdW-DF2 values are VASP's, shifted by our DFT code's difference from it on single points in r²SCAN. The HSE06 value comes from the same code and supercells as its levels, with no dispersion forces. The rev-vdW-DF2 value comes from single points in VASP on r²SCAN's structures and spins, at each charge within 0.5 eV of the lowest in r²SCAN. HSE06's and rev-vdW-DF2's formation energies haven't been checked against measurements. The 4f electrons of Er are held in the core, in the metal too, which may move all these values alike by some tenths of an eV.", "r²SCAN+rVV10": {"program": "VASP, shifted towards our DFT code", "charge": 0, "energy_eV": -3.19}, "HSE06": {"program": "our DFT code", "charge": 0, "energy_eV": -3.31, "by_charge_with_fermi_level_at_valence_band_top_eV": {"0": -3.31}}, "rev-vdW-DF2": {"program": "VASP, shifted towards our DFT code", "charge": 0, "energy_eV": -2.68}, "agreement": {"on_the_sign": "they agree", "spread_eV": 0.63, "spread_as_percent_of_the_mean_size": 21}}, "explaining_quantities": {"about": "These are for the first supercell, and the charges that came out stable, except those whose energy is only an estimate. Each functional relaxes from the last one's structure, and stops once it's predicted to gain under 8 meV more (16 in r²SCAN, after its first step), so distances may be a few hundredths of an Å off its own minimum, or still the last one's. One k-point can split bonds that should be equal, by as much as 6% for a soft centre in a narrow gap, and so a splitting of that size doesn't show a real distortion. A guest's move off its site may be false too. Orbitals are Kohn–Sham ones at the supercell's one k-point, which misses the band edges, and count from that functional's own valence-band top with no correction for the cell's charge, so they aren't transition levels. The nearest atoms needn't all be bonded.", "host_band_edges_on_r²SCAN+rVV10's_structure_with_the_mean_potentials_aligned": {"r²SCAN+rVV10": {"valence_band_top_eV": 0.0, "conduction_band_bottom_eV": 0.44}, "HSE06": {"valence_band_top_eV": -0.16, "conduction_band_bottom_eV": 0.44}}, "host_static_permittivity_in_r²SCAN_principal_values": [27.1, 157.0, 159.9], "r²SCAN+rVV10": {"moments_and_shares": "within VASP's atomic spheres", "nearest_atoms_of_the_replaced_atom_Å": {"Te": [3.05, 3.06, 3.09, 3.22, 3.22, 3.24]}, "by_charge": {"0": {"nearest_atoms_Å": {"Te": [3.06, 3.06, 3.07, 3.07, 3.07, 3.07]}, "guest_off_its_site_Å": 0.16, "largest_move_of_a_host_atom_Å": 0.12, "the_cell's_moment_μB": 0, "highest_filled_orbital": {"eV": -0.26, "percent_on_the_guest": 2}, "lowest_empty_orbital": {"eV": 0.7, "percent_on_the_guest": 1}}}}, "HSE06": {"moments_and_shares": "Hirshfeld's and Voronoi's, in our DFT code", "nearest_atoms_of_the_replaced_atom_Å": {"Te": [3.04, 3.06, 3.08, 3.21, 3.21, 3.23]}, "by_charge": {"0": {"nearest_atoms_Å": {"Te": [3.06, 3.06, 3.06, 3.07, 3.07, 3.08]}, "guest_off_its_site_Å": 0.16, "largest_move_of_a_host_atom_Å": 0.11, "the_cell's_moment_μB": 0, "highest_filled_orbital": {"eV": -0.25, "percent_on_the_guest": 1}, "lowest_empty_orbital": {"eV": 0.97, "percent_on_the_guest": 1}}}}, "DD-RSH-CAM": {"moments_and_shares": "Hirshfeld's and Voronoi's, in our DFT code", "nearest_atoms_of_the_replaced_atom_Å": {"Te": [3.05, 3.06, 3.09, 3.22, 3.22, 3.24]}, "by_charge": {"0": {"nearest_atoms_Å": {"Te": [3.06, 3.08, 3.08, 3.08, 3.08, 3.08]}, "guest_off_its_site_Å": 0.16, "largest_move_of_a_host_atom_Å": 0.12, "the_cell's_moment_μB": 0, "highest_filled_orbital": {"eV": -0.27, "percent_on_the_guest": 2}, "lowest_empty_orbital": {"eV": 0.79, "percent_on_the_guest": 1}}}}}, "structure": {"host": {"relaxed_in": "r²SCAN+rVV10", "relaxed_by": "our DFT code", "cell": {"a": 7.526, "b": 4.339, "c": 10.692, "beta": 103.61}, "sites": [["Bi", "2m", 0.3967, 0, 0.1951], ["Sb", "2n", 0.1013, 0.5, 0.8084], ["Te", "1a", 0, 0, 0], ["Te", "1e", 0.5, 0.5, 0], ["Te", "2m", 0.2064, 0, 0.646], ["Te", "2n", 0.2771, 0.5, 0.3604]], "starting_structure": "an ordered model of a disordered alloy, made by putting other elements into a structure from the Materials Project or the Crystallography Open Database and relaxing it with the learned potential PET-OMat"}, "defect_in_r²SCAN+rVV10": {"supercell_vectors_Å": [[-7.526, 8.678, 0.004], [5.016, 4.339, 10.388], [2.51, 8.678, -10.393]], "the_16_nearest_atoms_from_the_guest_by_charge_Å": {"0": [["Te", -1.27, -2.11, 1.81], ["Te", -1.23, 2.11, 1.85], ["Te", -2.46, -0.02, -1.83], ["Te", 1.26, 2.12, -1.83], ["Te", 2.54, -0.01, 1.72], ["Te", 1.22, -2.14, -1.84], ["Sb", -3.7, 2.17, 0.16], ["Sb", -3.71, -2.16, 0.13], ["Bi", 0.0, 4.32, 0.18], ["Bi", -0.01, -4.32, 0.16], ["Sb", 3.79, -2.17, 0.12], ["Sb", 3.8, 2.16, 0.13], ["Sb", -1.26, 2.16, -3.9], ["Sb", -1.26, -2.21, -3.89], ["Bi", 2.54, -0.02, -3.92], ["Te", -4.91, -0.02, 1.83]]}}}, "notes": {"on all the methods": ["Charges from +2 to −2 were calculated, in a supercell of 50 atoms whose images lie 11.5 Å apart. There, at one mean-value k-point, away from Γ, VASP relaxed 38 defect structures with PBEsol, and then, with r²SCAN+rVV10, the best at each charge that the defect held. A relaxation stops, often at its first step in the second functional, once it is predicted to gain under 4 meV more in the first or 8 meV in the second (16 after its first step), and that gain is counted. One that runs out of steps may have up to 50 meV left. The size correction (after Kumagai and Oba) uses a static permittivity of 27 to 160 by axis. Across a direct gap of only 0.47 eV that permittivity may be too large, and so the correction too small. It may also be unconverged. Of the structures in PBEsol, 4 began from random distortions, at a charge of 0. Where PBEsol left other forms near the best there, the lowest few were relaxed in r²SCAN+rVV10 too. That stage found no clearly lower state that is counted.", "The 4f electrons of Er are held in the core, so any band edge, level or trapping that they would bring is left out.", "An electron that might trap itself beside it wasn't sought.", "Only the nearest neighbours are listed, so longer bonds may be left out.", "Every value leaves out spin–orbit coupling, which in r²SCAN+rVV10 narrows the host's gap by 0.35 eV (78%).", "The host was relaxed with its symmetry kept. On a coarser k-mesh that both codes took, VASP's gap with the supercell's PAW files differs from our DFT code's in HSE06 by −0.069 eV (−11.4%), and in DD-RSH-CAM by −0.055 eV (−11.9%). The conduction-band bottom is set by our DFT code's gap, so depths below it from VASP's cells would change by as much against VASP's own.", "DD-RSH-CAM's share of exact exchange comes from the electronic permittivity in r²SCAN, and wasn't made self-consistent. Fitted to the screening in the random-phase approximation on r²SCAN's bands, its inverse range is 1.17 Å⁻¹.", "Spin–orbit coupling closes the host's gap in r²SCAN, or nearly does, and may invert its bands, so that gap's change may understate how far the edges move.", "The search can still miss a lower structure. In 91 settled defects of a random sample, twelve further random starting structures at each charge that they held lowered the least energy at some Fermi level by over 0.1 eV in 11, in r²SCAN's first supercell. The median of those falls was 0.4 eV (17% of the gap), and the largest 1.9 eV. Counting unstable charges too, 27 of 424 states fell by over 0.1 eV. This record's values include no such further random structures.", "To scale any error here, 0.1 eV is 17% of this crystal's gap in HSE06. The tests and other runs of ours that the methods' notes cite mostly used earlier builds of the programs."], "on r²SCAN+rVV10": ["Aligned by the mean electrostatic potential, HSE06's valence-band top lies 0.16 eV below r²SCAN+rVV10's, and its conduction-band bottom 0.01 eV above r²SCAN+rVV10's, whose gap is 0.44 eV with the supercell's settings. Unless it is said below, a deep level stays put while those edges move, so its depth changes by that edge's shift.", "With r²SCAN+rVV10, VASP also relaxed the states that are stable or nearly so in a larger supercell, of 100 atoms whose images lie 15.1 Å apart, and corrected them likewise. That changed their energies by +0.04 eV at 0. In that cell they and the perfect crystal were last relaxed with four k-points in place of one, which by itself changed their energies by up to 0.01 eV. The results include those changes, while the structures are the first cell's. Any other charge takes the change of the nearest one that was repeated. Counting from the valence-band top, the first cell alone gave no level in the gap.", "The defect is neutral at every Fermi level, with no level in the gap.", "At a charge of 0, it has 6 Te at 3.07 Å, where Bi had 6 Te at 3.06 to 3.23 Å.", "With the Fermi level at the valence-band top, the formation energy is −2.05 eV at a charge of +2. By these runs that charge is never stable, and in a larger cell the defect may not keep it.", "The formation energies count from the elements at 0 K, and not from a real growth, since a compound that limits that is held out so that predictions can be checked on it. So they don't tell how readily the defect forms, and may be below zero."], "on HSE06": ["Our DFT code then relaxed the perfect cell and two of the defect's structures in HSE06, on the same lattice but without dispersion forces. The perfect cell's atoms moved by up to 0.05 Å, which gained 0.05 eV, and the defect's structures were given the same moves beforehand. The valence-band top and the gap of 0.63 eV are HSE06's by our DFT code for the crystal's own cell, whose atoms were relaxed likewise, but on a k-mesh and with its symmetry kept. That widened the gap by 0.03 eV.", "At each structure's end our DFT code searched for a lower electronic state, with the net spin free. The atoms were held in that search, so it can miss a state that is lower only once they have moved. For the states that count it found none more than 0.03 eV lower.", "With r²SCAN+rVV10, VASP also relaxed the states that are stable or nearly so in a larger supercell, of 100 atoms whose images lie 15.1 Å apart, and corrected them likewise. That changed their energies by +0.04 eV at 0. In that cell they and the perfect crystal were last relaxed with four k-points in place of one, which by itself changed their energies by up to 0.01 eV. HSE06 wasn't run in that cell, and its energies at those charges are given the same changes. Any other charge takes the change of the nearest one that was repeated.", "The defect is neutral at every Fermi level, with no level found in the gap. No positive state was found to be stable in the gap (though the crossing (+2/0) lies only 0.48 eV inside the valence band). No negative state was found to be stable in the gap.", "Counting from the valence-band top, the study from r²SCAN+rVV10's energies, in HSE06's gap of 0.60 eV on r²SCAN's structure, has no level in the gap.", "At a charge of 0, it has 6 Te at 3.07 Å, where Bi had 6 Te at 3.06 to 3.22 Å.", "The defect's own relaxation in HSE06 gained 0.04 eV at +2 and 0.02 eV at 0."], "on DD-RSH-CAM": ["Our DFT code then relaxed the perfect cell and two of the defect's structures in DD-RSH-CAM, on the same lattice but without dispersion forces. The perfect cell's atoms moved by up to 0.02 Å, which gained 0.00 eV, and the defect's structures were given the same moves beforehand. The valence-band top and the gap of 0.47 eV are DD-RSH-CAM's by our DFT code for the crystal's own cell, whose atoms were relaxed likewise, but on a k-mesh and with its symmetry kept. That widened the gap by 0.01 eV. DD-RSH-CAM's share of exact exchange falls from 100% at short range to 3% at long range, which is the inverse of the crystal's electronic permittivity, and is half way between at 0.4 Å.", "At each structure's end our DFT code searched for a lower electronic state, with the net spin free. The atoms were held in that search, so it can miss a state that is lower only once they have moved. For the states that count it found none more than 0.03 eV lower.", "With r²SCAN+rVV10, VASP also relaxed the states that are stable or nearly so in a larger supercell, of 100 atoms whose images lie 15.1 Å apart, and corrected them likewise. That changed their energies by +0.04 eV at 0. In that cell they and the perfect crystal were last relaxed with four k-points in place of one, which by itself changed their energies by up to 0.01 eV. DD-RSH-CAM wasn't run in that cell, and its energies at those charges are given the same changes. Any other charge takes the change of the nearest one that was repeated.", "The defect is neutral at every Fermi level, with no level found in the gap. No positive state was found to be stable in the gap. No negative state was found to be stable in the gap.", "Counting from the valence-band top, the study from r²SCAN+rVV10's energies, in HSE06's gap of 0.6 eV, has no level in the gap.", "At a charge of 0, it has 6 Te at 3.08 Å, where Bi had 6 Te at 3.06 to 3.23 Å.", "The defect's own relaxation in DD-RSH-CAM gained 0.02 eV at +2 and 0.01 eV at 0."]}, "run_times": ["HSE06 single point, with a search for lower states, in our DFT code (50 atoms): 950 s on 8 vCPUs (Intel Xeon).", "HSE06 relaxation, with a search for lower states, in our DFT code, 3 runs (50 atoms): 685 to 1,590 s each on 8 vCPUs (AMD EPYC).", "HSE06 band edges of the host in our DFT code, 2 runs (10 atoms): 35 to 64 s each on 16 vCPUs (Intel Xeon).", "HSE06 relaxation of the host's own cell in our DFT code (10 atoms): 47 s on 8 vCPUs (AMD EPYC).", "DD-RSH-CAM single point, with a search for lower states, in our DFT code (50 atoms): 769 s on 8 vCPUs (Intel Xeon).", "DD-RSH-CAM relaxation, with a search for lower states, in our DFT code, 3 runs (50 atoms): 435 to 674 s each on 8 vCPUs (AMD EPYC, Intel Xeon).", "DD-RSH-CAM band edges of the host in our DFT code, 2 runs (10 atoms): 53 to 69 s each on 16 vCPUs (Intel Xeon).", "DD-RSH-CAM relaxation of the host's own cell in our DFT code (10 atoms): 58 s on 8 vCPUs (AMD EPYC).", "HSE06 single point of a reference in our DFT code, 2 runs (2 atoms): 21 to 33 s each on 8 vCPUs (AMD EPYC).", "r²SCAN+rVV10 single point, with a search for lower states, in our DFT code, 2 runs (50 atoms): 101 to 186 s each on 8 vCPUs (AMD EPYC, Intel Xeon).", "r²SCAN+rVV10 single point of a reference in our DFT code, 2 runs (2 atoms): 4 to 5 s each on 8 vCPUs (AMD EPYC)."]}